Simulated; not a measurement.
{"formula": "Sr4PdBi2Sb2", "space_group": "C2/m", "property": "optical response and colour of a metal", "method": {"name": "r²SCAN+rVV10", "program": "dft", "known_error": "In our tests on 21 metals, its reflectance near 633 nm missed the measured one by 4 percentage points in the median, but by 19 to 28 in copper, TiN and AuAl₂, and in an earlier test by 38 in VN."}, "notes": ["The spectrum is that of independent particles, without local fields or spin–orbit coupling. The free electrons' damping isn't calculated, but taken as 0.1 eV. The transitions between bands are smeared by 0.1 eV, and their lifetimes, which would smooth peaks and dips, are left out.", "A reflectance is a flat surface's at normal incidence, and the colour is that of its mirror reflection in daylight. They and ε are means over polarisations. The film is free-standing and has that mean ε, and the sunlight is AM1.5G. The sphere is far smaller than the wavelength, and a value for a range is a mean over photon energy."], "caution": "Some of these results are doubtful; see the notes after them.", "structure": {"cell": {"a": 12.88, "b": 9.168, "c": 4.997, "beta": 91.58}, "sites": [["Sr", "8j", 0.1281, 0.2318, 0.7411], ["Pd", "2a", 0, 0, 0], ["Bi", "4i", 0.4178, 0, 0.7553], ["Sb", "4i", 0.1861, 0, 0.2456]], "relaxed_in": "r²SCAN+rVV10", "starting_structure": "a calculated one from the Alexandria database"}, "values": {"unscreened_plasma_energy_of_free_electrons_eV": null, "polarisation_of_plasmon_and_onset": "none, as they are those of the mean ε", "lowest_plasmon_eV": null, "interband_onset_eV": 0.35, "reflectance_percent": {"450 nm": 48, "550 nm": 47, "633 nm": 50, "650 nm": 50}, "permittivity_at_633_nm": {"ε1": 5.7, "ε2": 17}, "interband_ε2": {"0.5 eV": 4.8, "0.75 eV": 8.9, "1 eV": 11, "1.25 eV": 22, "1.5 eV": 20, "2 eV": 17, "3 eV": 11, "5 eV": 6.0}, "colour_CIELAB": {"L*": 75, "a*": 2, "b*": 0, "C*": 2}, "sunlight_absorbed_by_an_opaque_piece_percent": 52, "daylight_through_a_10_nm_film_percent": 29, "width_of_hyperbolic_range_eV": 0.0, "absorption_of_a_small_sphere_in_water_um2_per_um3": {"400 to 700 nm": 15, "700 to 1350 nm": 2.2}, "mean_interband_ε2_from_800_to_2500_nm": 14}, "ground_state": {"method": "r²SCAN+rVV10", "program": "dft", "energy_above_hull_meV_per_atom": 91, "magnetic_order": "none"}, "notes_on_the_results": {"notes": ["In this method it is a semimetal, whose few free carriers depend on how the Fermi level is smeared. Their plasma energy comes out about 0.9 eV (1.1 at 40° from a, 0.8 at 39° from c and 0.6 along b), which is too rough to count as a value, and the plasmon gets none either.", "Up to 8 eV, the mean ε₂ of the transitions between bands has a local peak of 27 at 1.4 eV. It first reaches 1 at 0.35 eV.", "At 633 nm, by axis, ε is −4.5 + 14i at 42° from c, 6.2 + 35i at 44° from a and 16 + 4.2i along b. Depending on the polarisation, the reflectance runs from 36 to 60%, a contrast of 24 points.", "The absorption of a small sphere of it in water has no strong, clear peak between 0.5 and 5 eV, but rises to 80 μm² per μm³ by 5 eV. The sphere's plasmon needs ε₁ near −3.5 and a small ε₂.", "From 1.39 eV to 4.91 eV, ε₁ is negative for one polarisation and positive for another. But to count as hyperbolic it has to be larger in size than ε₂ in both, and no such range is 0.05 eV wide. Within that stretch it comes nearest at 2.84 eV, where ε is −7.0 + 13i at 22° from a and 8.5 + 13i along b.", "The remaining notes are on the crystal's structure and ground state.", "Spin–orbit coupling takes the ground state's density of states at the Fermi level from 0.05 to 0.10 per eV per atom."]}, "run_times": {"this_property": ["r²SCAN+rVV10 single point with independent-particle optics (9 atoms, 224 k-points, 112-point k-mesh for the optics, 164 bands, k·p interpolation between the k-points): 28 s on 16 vCPUs (AMD EPYC)."]}}